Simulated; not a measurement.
{"formula": "ZrTi3As2", "space_group": "I4mm", "property": "orbital make-up of the electronic states", "method": {"name": "r²SCAN, with Löwdin's projections of the states", "program": "our DFT code", "known_error": "In our tests on 61 crystals, our DFT code and VASP agreed within 0.05 eV on a centre and 1 point on a share nine times in ten, but another choice of orbitals often changes a share by 10 to 60% of itself, and typically moves a centre by 0.1 eV, or by 0.3 for an early metal's d and 0.7 for a metal's p."}, "notes": ["Our DFT code projects the states on free atoms' orbitals, made orthogonal by Löwdin's method, and our own script averages over energy, so counts and shares are approximate.", "A shell's centre is the mean energy of the middle 80% of its filled states, over all its element's atoms, and its marks are the means around their 10% and 90% points. Its count includes its share of the bonds, so a formally empty shell has one too.", "Energies are from the Fermi level, and states are counted down to −17 eV. A shell may have gaps between its marks, so its centre is a mean and needn't be a level. Weight in a distant band can pull a mark far out, and the centre too.", "Densities of states are of both spins, and are converged to about 5%, except beside narrow peaks and in dips. Those at the Fermi level are averaged over about 0.1 eV, so beside a steep edge they take in its tail.", "The rest of the states lies in shells that aren't named, such as most elements' outer s, or in no orbital, as between the atoms. Most metals' empty p shells aren't projected on, so their neighbours' counts and shares take in part of that weight."], "structure": {"cell": {"a": 3.728, "c": 14.566}, "sites": [["Zr", "2a", 0, 0, 0], ["Ti", "2a", 0, 0, 0.3578], ["Ti", "4b", 0, 0.5, 0.1829], ["As", "2a", 0, 0, 0.5488], ["As", "2a", 0, 0, 0.8137]], "relaxed_in": "r²SCAN", "starting_structure": "a calculated one from the Materials Project"}, "values": {"filled_shells": {"Zr 4d": {"electrons_per_atom": 3.3, "centre_eV": -2.5, "lower_mark_eV": -7.0, "upper_mark_eV": -0.5}, "Ti 3d": {"electrons_per_atom": 3.0, "centre_eV": -1.56, "lower_mark_eV": -4.7, "upper_mark_eV": -0.3}, "As 4s": {"electrons_per_atom": 1.5, "centre_eV": -12.11, "lower_mark_eV": -12.7, "upper_mark_eV": -10.7}, "As 4p": {"electrons_per_atom": 3.8, "centre_eV": -4.26, "lower_mark_eV": -5.7, "upper_mark_eV": -2.9}}, "states_at_the_fermi_level_per_eV_per_atom": 0.51, "mean_states_per_eV_per_atom_in_ranges_from_the_fermi_level": {"−1.5 to 0 eV": 0.87, "−0.3 to 0 eV": 0.65, "0 to 0.3 eV": 0.48, "0 to 1.5 eV": 0.77}, "shares_at_the_fermi_level_percent": {"Ti 3d": 79, "Zr 4d": 13, "As 4p": 3, "the rest": 5}, "states_at_the_fermi_level_per_eV_per_atom_of_its_element": {"Zr 4d": 0.39, "Ti 3d": 0.81, "As 4s": 0.004, "As 4p": 0.048}}, "ground_state": {"method": "r²SCAN", "program": "our DFT code", "energy_above_hull_meV_per_atom": 20, "magnetic_order": "none"}, "notes_on_the_results": {"notes": ["Within 1.5 eV of the Fermi level the density of states, per eV and atom and averaged over about 0.1 eV, is highest (1.40) at the upper end of that range. Within 1.5 eV of the Fermi level it is lowest (0.47) at +0.15 eV."]}, "run_times": {"this_property": ["Our DFT code, r²SCAN single point with density of states (6 atoms, 10×10×10 k-mesh, 18×18×18 k-mesh for the density of states): 25 s on 16 vCPUs (AMD EPYC)."]}}